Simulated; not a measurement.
{"formula": "Sr2Zn7Si", "space_group": "P-4m2", "property": "Bader charges", "method": {"name": "r²SCAN, with Bader's analysis of the density", "program": "our DFT code", "known_error": "In our tests on over 100 crystals, our DFT code's and VASP's mean charges of an element differed by 0.01 e in the median, and by about 0.3 e at most, in perchlorates, where our DFT code's match a calculation with all the electrons."}, "notes": ["Sites are numbered by element in the order of the structure's list, and are given only where an element's atoms differ by 0.05 e or more.", "A Bader charge is not an oxidation state: in a salt it's usually smaller, and in an alloy it also counts how the atoms share the space.", "Our own script averages the atoms' charges, and gives any maximum of the density on a bond between two like atoms of a non-metal or metalloid to those atoms.", "Electrons between the atoms, as in an electride, count as an atom's unless the density has a maximum there."], "values": {"mean_charges_e": {"Sr": 1.36, "Zn": -0.31, "Si": -0.59}, "charges_of_unlike_sites_e": {"Zn1": -0.24, "Zn2": -0.24, "Zn3": -0.13, "Zn4": -0.33, "Zn5": -0.44}, "mean_basin_volumes_Å3": {"Sr": 18.9, "Zn": 19.4, "Si": 22.7}}, "structure": {"cell": {"a": 4.267, "c": 10.801}, "sites": [["Sr", "2g", 0, 0.5, 0.252], ["Zn", "1a", 0, 0, 0], ["Zn", "1b", 0.5, 0.5, 0], ["Zn", "1c", 0.5, 0.5, 0.5], ["Zn", "2g", 0, 0.5, 0.6298], ["Zn", "2g", 0, 0.5, 0.869], ["Si", "1d", 0, 0, 0.5]], "relaxed_in": "r²SCAN", "starting_structure": "a calculated one from the Alexandria database"}, "ground_state": {"method": "r²SCAN", "program": "our DFT code", "energy_above_hull_meV_per_atom": 83, "magnetic_order": "none"}, "run_times": {"this_property": ["Our DFT code, r²SCAN single point with Bader charges (10 atoms, 432 k-points): 54 s on 4 vCPUs (Intel Xeon)."]}}